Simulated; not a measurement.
{"formula": "Mg2ZnAl2", "space_group": "P4/mbm", "property": "plasma frequency and Fermi velocity", "method": {"name": "r²SCAN", "program": "The DFT code and BoltzTraP2 26.3.1", "known_error": "In our tests on 28 metals, its plasma frequencies missed the measured ones by 13% in the median and were mostly too high, most of all in the magnets Fe and FeSn, at 1.7 and 2.6 times the measured."}, "notes": ["BoltzTraP2 interpolated the bands from 696 irreducible k-points. The sums over the Fermi surface are at 300 K, without spin–orbit coupling. The plasma frequency is Drude's, unscreened. All electrons are taken to have one mean free path λ, which isn't calculated. Correlations that make electrons heavier are left out."], "values": {"plasma_frequency_eV": 6.19, "rms_fermi_velocity_1e5_m_per_s": 9.6, "resistivity_times_mean_free_path_1e-16_ohm_m2": 13.2, "lowest_plasma_frequency_eV": 5.7, "highest_plasma_frequency_eV": 7.07, "resistivity_times_mean_free_path_along_best_axis_1e-16_ohm_m2": 10.7, "resistivity_times_mean_free_path_along_worst_axis_1e-16_ohm_m2": 15.1}, "structure": {"cell": {"a": 6.58, "c": 4.425}, "sites": [["Mg", "4g", 0.165, 0.665, 0], ["Zn", "2b", 0, 0, 0.5], ["Al", "4h", 0.3604, 0.8604, 0.5]], "relaxed_in": "r²SCAN", "starting_structure": "a calculated one from the Alexandria database"}, "ground_state": {"method": "r²SCAN", "program": "dft", "energy_above_hull_meV_per_atom": 99, "magnetic_order": "none"}, "notes_on_the_results": {"notes": ["The plasma frequency is 5.70 eV in the ab plane and 7.07 along c, with a root mean square of 6.19. On their own k-mesh, these sums have 0.30 states per eV and atom at the Fermi level.", "The resistivity times λ is 15.1 × 10⁻¹⁶ Ω m² in the ab plane and 10.7 along c, with a harmonic mean of 13.2."]}, "run_times": {"this_property": ["r²SCAN single point with band energies (10 atoms, 216 k-points, bands at 48 k-points): 12 s on 4 vCPUs (Intel Xeon).", "r²SCAN single point with band energies, 6 runs (10 atoms, 216 k-points): from 5 s (bands at 117 k-points) to 13 s (bands at 696 k-points) on 16 vCPUs (Intel Xeon), summing to 56 s.", "BoltzTraP2, band interpolation and Boltzmann transport, 4 runs (10 atoms, 6 bands): from 12 s (48 irreducible k-points) to 20 s (696 irreducible k-points) on 4 vCPUs (AMD EPYC), summing to 62 s.", "Together these used 20 vCPU-minutes."]}}